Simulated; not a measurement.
{"formula": "ZrNiGe", "space_group": "Pnma", "property": "plasma frequency and Fermi velocity", "method": {"name": "r²SCAN", "program": "The DFT code and BoltzTraP2 26.3.1", "known_error": "In our tests on 28 metals, its plasma frequencies missed the measured ones by 13% in the median and were mostly too high, most of all in the magnets Fe and FeSn, at 1.7 and 2.6 times the measured."}, "notes": ["BoltzTraP2 interpolated the bands from 3330 irreducible k-points. The sums over the Fermi surface are at 300 K, without spin–orbit coupling. The plasma frequency is Drude's, unscreened. All electrons are taken to have one mean free path λ, which isn't calculated. Correlations that make electrons heavier are left out."], "caution": "Some of these results are doubtful; see the notes after them.", "values": {"plasma_frequency_eV": 1.19, "rms_fermi_velocity_1e5_m_per_s": 2.37, "resistivity_times_mean_free_path_1e-16_ohm_m2": 92.2, "lowest_plasma_frequency_eV": 0.94, "highest_plasma_frequency_eV": 1.35, "resistivity_times_mean_free_path_along_best_axis_1e-16_ohm_m2": 72.6, "resistivity_times_mean_free_path_along_worst_axis_1e-16_ohm_m2": 145}, "structure": {"cell": {"a": 6.56, "b": 3.879, "c": 7.328}, "sites": [["Zr", "4c", 0.0165, 0.25, 0.1914], ["Ni", "4c", 0.1395, 0.25, 0.5625], ["Ge", "4c", 0.2676, 0.25, 0.8873]], "relaxed_in": "r²SCAN", "starting_structure": "a calculated one from the Materials Project"}, "ground_state": {"method": "r²SCAN", "program": "dft", "energy_above_hull_meV_per_atom": 33, "magnetic_order": "none"}, "notes_on_the_results": {"notes": ["The plasma frequency is 1.35 eV along b, 1.24 along c and 0.94 along a, with a root mean square of 1.19. On their own k-mesh, these sums have 0.15 states per eV and atom at the Fermi level.", "The resistivity times λ is 72.6 × 10⁻¹⁶ Ω m² along b, 84.3 along c and 145 along a, with a harmonic mean of 92.2.", "In this method it has few carriers, whose number rests on a slight overlap of the bands, so these figures are only rough.", "The remaining notes are on the crystal's structure and ground state.", "The crystal lies 33 meV per atom above another structure of this formula, one built by analogy with a form of ZrNiSn, in space group F-43m."]}, "run_times": {"this_property": ["r²SCAN single point with band energies, 12 runs (12 atoms, 240 k-points): from 11 s (bands at 81 k-points) to 40 s (bands at 1,110 k-points) on 16 vCPUs (AMD EPYC), summing to 4.4 min.", "BoltzTraP2, band interpolation and Boltzmann transport, 4 runs (12 atoms): from 4 s (6 bands, 81 irreducible k-points) to 9 s (8 bands, 1,260 irreducible k-points) on 4 vCPUs (AMD EPYC), summing to 22 s.", "BoltzTraP2, band interpolation and Boltzmann transport (12 atoms, 8 bands, 3,330 irreducible k-points): 37 s on 32 vCPUs (Intel Xeon).", "Together these used 91 vCPU-minutes."]}}